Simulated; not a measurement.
{"property": "core-level binding energies and their shifts (XPS)", "surface": "bare CoSi₂(111), ending in a Si–Co–Si trilayer", "species": "N2H4 (hydrazine), adsorbed whole. 1 of its N is bonded to 1 Si of the surface.", "structure_from": "r²SCAN+rVV10 in our DFT code relaxed it, after a search with a learned potential. It's the lowest structure found in which the adsorbate stays whole, and its reactions, which may lead lower, weren't searched for. In that functional it lies at -1.52 eV from the clean slab and the free adsorbate.", "series": ["Core levels after adsorption of N2H4 on bare silicides and aluminides, changing the compound"], "slab": "The slab was cut from the bulk crystal, with 3 Si–Co–Si trilayers. The lowest is held at the bulk's places. Here its cell has 54 Si, 27 Co, 2 N and 4 H in all, on 1.10 nm², which makes 0.91 of the added species per nm².", "definition": "A binding energy is the energy that takes one electron out of that atom's core shell, with the other electrons relaxed and the nuclei held, as in the main line of an X-ray photoelectron spectrum (XPS). It counts from the Fermi level. For a shift from a gas, the clean face's work function is added. A shift is this line less the other, so that a positive one is a higher binding energy. Its initial-state part is the change in the depth of the shell's Kohn–Sham level without a hole, and its final-state part is the rest, which is negative where the hole is better screened. Satellites, multiplets and vibrations are left out.", "method": "Plane-wave PAW DFT in VASP 6.6.1, in r²SCAN, RPBE and PBEsol, all on that one structure, with a cutoff of 450 eV, real-space projectors, Gaussian smearing of 0.15 eV, a shifted 3×3 mesh, and the Coulomb kernel cut off across the vacuum. The PAW files are Si_GW, Co, N_GW and H. Each energy is the difference of two self-consistent total energies, with and without the hole (ΔSCF). The hole is spherical and has no spin, and the rest of the core is frozen. The runs have no spin. The electron goes to the Fermi level. Our own classical correction, for a charge and its mirror image with the calculated dipole, takes out the repulsion of the hole's periodic images. Charges are Bader's, from critic2, and count the hole's own. They're only a rough guide to a shift, since a hole makes its atom's basin swell, and the border between two atoms of one element moves easily. So a species' gain of Bader electrons overstates what the hole draws from the slab, most of all where its atom is bonded to the surface. A bond here is a distance within about 0.4 Å of the sum of two covalent radii.", "scale": "The calculation gives only differences, so each functional is made to match one measured line of each element, which no shift depends on: N 1s at 405.52 eV in NH3 gas (as given by Jana and Herbert, 2023); Si 2p3/2 at 107.1 eV in SiH4 gas (our estimate from the 107.3 eV that Ozaki et al., 2016 give for Si 2p, which we take for the doublet's centre); Co 2p3/2 at 778.06 eV from the Fermi level in CoTe₂ (as given by Shelke et al., 2025).", "known_errors": "Our lab check was on faces of metals, clean and with atoms or small molecules. r²SCAN missed 19 measured shifts of the substrate's own top atoms by 0.07 eV on average, or 20% of their mean size (RPBE by 0.06 eV and PBEsol by 0.06 eV), and by 0.1 at most, and had the right sign in 15 of the 15 of 0.2 eV or more. It missed 34 binding energies by 0.20 eV on average, or 0.05% (RPBE by 0.26 eV and PBEsol by 0.27 eV), and by 0.7 at most. In a change of those from one species or surface to another it missed by 0.29 eV, or 23% of the changes' mean size. That met our own marks. It had no case like this one, with such a species on this sort of substrate, so these values' errors may be larger. The scale of Co is set in a metallic crystal, and carries over to other materials less well. On such scales r²SCAN's binding energies of gases were off from measurements by -0.1 to +0.1 eV for Sn, -1.2 to -0.3 eV for Ti, -1.1 to -0.3 eV for Cr, +0.3 to +0.4 eV for Fe and +0.2 to +0.9 eV for Co (at most 0.3%), and no other element was tested. A distance between such a line and another element's has that error too, and shifts between like compounds should be surer. On the molecules by which we chose the PAW files, r²SCAN's shifts differed on average from those of all-electron PySCF, whose whole core relaxes, by 0.04 eV for N (1%; 8 molecules; 0.02 eV in the final-state part alone), 0.18 eV for Si (7%; 6 molecules; 0.11 eV in the final-state part alone) and 0.04 eV for Co (5%; 2 molecules; 0.17 eV in the final-state part alone). In tests on Al, Cu or Ru, a line moved by 0.02 eV on average and 0.07 at most with the holes twice as far apart, at the same coverage (6 holes, in PBEsol); by 0.01 eV on average and 0.02 at most with a finer k-mesh (6 holes, in PBEsol); by 0.04 eV on average and 0.14 at most with a cutoff of 600 eV and exact projectors (6 holes, in r²SCAN). At the top of a tall species the holes' distance moved one by 0.11 eV. No thicker slab of a metal was tested. No shift of a surface species from a free molecule was checked against measurements, and such a one also has the error of the face's vacuum level. The lines are for this coverage, and include the field of the species in the other cells. In three PBEsol tests outside metals, a quarter of the coverage moved a line by 0.14 to 0.37 eV, or 14 to 27% of the species' change to the vacuum level. A line also depends on its structure: bonds 0.02 Å shorter moved one molecule's Hf 4f by 0.22 eV.", "substrate": {"about": "Its own lines are of a hole in a supercell of 81 atoms of the bulk crystal, at the slab's calculated lattice. The scales' crystals have lattices of their own, so even a pure metal's line can differ a little from the one that sets its scale.", "binding_energy_eV": {"Co 2p3/2": {"r²SCAN": 778.54, "RPBE": 778.61, "PBEsol": 778.59}, "Si 2p3/2": {"r²SCAN": 99.39, "RPBE": 99.5, "PBEsol": 99.58}}, "clean_face's_work_function_eV": {"r²SCAN": 5.29, "RPBE": 5.06, "PBEsol": 5.2}, "work_function_with_the_species_in_r²SCAN_eV": 4.63}, "lines": [{"line": "N 1s", "atom": "N1", "which_is": "N in N2H4, bonded to 2 H and N, and to Si of the surface", "atoms_like_it_with_itself": 1, "bond_lengths_ang": {"H": [1.02, 1.02], "N": [1.46], "surface Si": [1.93]}, "height_over_the_clean_face's_outermost_heavy_atom_ang": 1.8, "binding_energy_eV": {"r²SCAN": 401.47, "RPBE": 401.44, "PBEsol": 401.45}, "shifts": [{"from": "free N2H4's N bonded to 2 H and N", "eV": {"r²SCAN": 0.8, "RPBE": 0.57, "PBEsol": 0.64}, "initial-state_part_in_r²SCAN_eV": 4.1, "final-state_part_in_r²SCAN_eV": -3.3}], "in_r²SCAN": {"bader_charge_without_and_with_the_hole_e": [-1.06, -1.13], "species'_gain_of_bader_electrons_with_the_hole": 0.4, "correction_for_the_hole's_images_already_included_eV": -0.02}}, {"line": "N 1s", "atom": "N2", "which_is": "N in N2H4, bonded to 2 H and N", "atoms_like_it_with_itself": 1, "bond_lengths_ang": {"H": [1.02, 1.02], "N": [1.46]}, "height_over_the_clean_face's_outermost_heavy_atom_ang": 2.6, "binding_energy_eV": {"r²SCAN": 399.85, "RPBE": 399.83, "PBEsol": 399.81}, "shifts": [{"from": "free N2H4's N bonded to 2 H and N", "eV": {"r²SCAN": -0.82, "RPBE": -1.04, "PBEsol": -1.0}, "initial-state_part_in_r²SCAN_eV": 2.22, "final-state_part_in_r²SCAN_eV": -3.04}], "in_r²SCAN": {"bader_charge_without_and_with_the_hole_e": [-0.76, -0.93], "species'_gain_of_bader_electrons_with_the_hole": 0.51, "correction_for_the_hole's_images_already_included_eV": -0.04}}, {"line": "Si 2p3/2", "atom": "Si3", "which_is": "surface Si bonded to 3 Co and 3 Si, and to N of the species", "atoms_like_it_with_itself": 1, "bond_lengths_ang": {"Co": [2.27, 2.27, 2.28], "Si": [2.55, 2.56, 2.57], "species N": [1.93]}, "height_over_the_clean_face's_outermost_heavy_atom_ang": -0.1, "binding_energy_eV": {"r²SCAN": 99.43, "RPBE": 99.52, "PBEsol": 99.6}, "shifts": [{"from": "the substrate's own line", "eV": {"r²SCAN": 0.04, "RPBE": 0.02, "PBEsol": 0.02}, "initial-state_part_in_r²SCAN_eV": 0.04, "final-state_part_in_r²SCAN_eV": 0.0}], "in_r²SCAN": {"bader_charge_without_and_with_the_hole_e": [0.89, 0.0], "correction_for_the_hole's_images_already_included_eV": 0.0}}], "agreement_of_the_functionals": {"shifts_whose_sign_they_agree_on": 2, "shifts_whose_sign_they_disagree_on": 0, "other_shifts_within_0.1_eV_of_zero_in_one_or_more": 1, "their_mean_span": "0.16 eV, or 29% of the shifts' mean size"}, "clean_face's_top_atoms'_binding_energies_in_r²SCAN_eV": ["Si bonded to 3 Co and 3 Si, 0.0 Å deep: 98.54", "Si bonded to 4 Co and 3 Si, 1.4 Å deep: 99.23", "Si bonded to 4 Co, 2.9 Å deep: 99.33"], "structure": {"about": "In Å, with z along the outward normal. The atoms with lines are numbered, and the rest of the species and the slab's nearest atoms follow.", "cell_ang": [[11.259, 0.0, 0.0], [-5.629, 9.75, 0.0], [0.0, 0.0, 21.0]], "atoms": ["N1 0.00 0.00 0.00", "N2 0.00 1.22 0.79", "Si3 0.01 0.16 -1.93", "H 0.80 1.75 0.44", "H -0.81 1.75 0.44", "H -0.82 -0.55 0.28", "H 0.81 -0.55 0.29", "Co -1.87 1.26 -2.55", "Co 1.89 1.26 -2.55", "Co 0.01 -2.02 -2.58", "Si -1.88 -0.92 -3.26", "Si 1.90 -0.92 -3.26", "Si 0.01 2.36 -3.26", "Si -1.88 3.41 -1.84", "Si 1.89 3.41 -1.84", "Si -1.86 -3.09 -1.85", "Si 1.87 -3.09 -1.85"]}, "run_times": ["the ground state of a slab in VASP, in PBEsol and then RPBE and then r²SCAN (87 atoms): 1,706 s on 16 vCPUs (AMD EPYC).", "a core hole of a slab in VASP, in PBEsol and then RPBE and then r²SCAN, 3 runs (87 atoms): 975 to 3,010 s each on 16 vCPUs (AMD EPYC, Intel Xeon)."]}